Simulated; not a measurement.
{"formula": "TlSe", "space_group": "I4/mcm", "property": "relaxed structure and ground state", "method": {"name": "B3LYP", "program": "dft", "in_general": "The crystal is relaxed with density functional theory in a plane-wave PAW code, using B3LYP, a hybrid functional that was fitted to molecules, with a fifth of exact exchange, with spin. DFT starts from a learned potential's guess (PET-MAD or PET-OMat) where that lies near the starting structure, and from the starting structure too where the guess goes far. A few collinear magnetic orders are tried wherever a moment survives, and the relaxation keeps the starting symmetry unless such an order lowers it. All this is at 0 K, for perfectly ordered crystals, without zero-point energy, spin–orbit coupling, a Hubbard U or long-range dispersion forces. Here r²SCAN relaxes each crystal first and searches its magnetic orders. B3LYP then relaxes it again on a coarser k-mesh, and its energy is corrected to the usual mesh by the change that r²SCAN shows between the two. In HSE06, where we tested it, that leaves an error of about 2 meV per atom in an insulator, and up to 20 in a metal. Where both functionals give a crystal no moments and a gap of over 0.15 eV, and r²SCAN shows that the coarser mesh displaces its structure, that is corrected in the same way.", "caveats": ["Spin–orbit coupling, which is left out, may narrow this gap. In our tests on 202 insulators with thallium, pooled over methods from PBE and r²SCAN to hybrids and G₀W₀, it took 0.15 eV off the gap in the median, and up to 1.0."]}, "structure": {"cell": {"a": 8.494, "c": 7.261}, "sites": [["Tl", "4a", 0, 0, 0.25], ["Tl", "4b", 0, 0.5, 0.25], ["Se", "8h", 0.1692, 0.6692, 0]], "relaxed_in": "B3LYP", "starting_structure": "a measured one from the Crystallography Open Database", "before_relaxation": {"space_group": "I4/mcm", "cell": {"a": 8.02, "c": 6.971}, "sites": [["Tl", "4a", 0, 0, 0.25], ["Tl", "4b", 0, 0.5, 0.25], ["Se", "8h", 0.1784, 0.6784, 0]]}}, "values": {"volume_Å3_per_atom": 32.75, "density_g_per_cm3": 7.18, "formation_energy_eV_per_atom": -0.348, "band_gap_eV": 1.6, "least_direct_gap_eV": 1.97, "magnetic_order": "none"}, "measured": ["Measured at an unlisted temperature: a = 8.020 Å and c = 6.971 Å (Bradtmöller et al., Zeitschrift für anorganische und allgemeine Chemie 620, 1073, 1994; COD 1523293). The relaxed volume is 16.8% larger. In the measured cell, the relaxed fractional coordinates put every atom within 0.11 Å of its measured place."], "notes_on_the_results": {"notes": ["Relaxed TlSe: space group I4/mcm, 8 atoms in the primitive cell, 32.75 Å³ per atom, 7.18 g/cm³", "Neighbours: Tl1 has 2 Tl at 3.63 Å (180° apart). Tl2 has 4 Se at 2.73 Å [TlSe₄ tetrahedron, angles 96 to 116°]. Se has 2 Tl at 2.73 Å (84° apart).", "The strongest bonds, judged by their lengths, form chains, and the shortest contact between those is Tl–Se at 3.64 Å.", "Formation energy: −0.348 eV per atom, from hcp Tl (space group P6_3/mmc) and trigonal Se (space group P3_121).", "Magnetism: no moments.", "r²SCAN had relaxed the crystal to 29.38 Å³ per atom.", "Band gap (B3LYP): 1.60 eV, indirect, from the zone-boundary point k = (1, 0, 0) to a point near k = (0.5, 0.5, 0.25). The least direct gap is 1.97 eV, at a point near k = (1, 0, 0.07). Spin–orbit coupling, which is left out, may narrow this gap. In our tests on 202 insulators with thallium, pooled over methods from PBE and r²SCAN to hybrids and G₀W₀, it took 0.15 eV off the gap in the median, and up to 1.0. On this structure r²SCAN's gap is 0.85 eV, and its least direct gap is 1.28 eV. Here k is in the reciprocal axes of the conventional cell."]}, "run_times": {"this_calculation": ["r²SCAN single point, 5 runs (8 atoms): from 4 s (45 k-points, light settings) to 32 s (45 k-points, spin-polarised) on 4 vCPUs, summing to 58 s.", "r²SCAN relaxation, 2 runs (8 atoms): 25 s (72 k-points, 5 steps) and 35 s (192 k-points, 4 steps) on 4 vCPUs (AMD EPYC).", "B3LYP relaxation (8 atoms, 32 k-points, 7 steps): 2.9 min on 16 vCPUs (Intel Xeon).", "r²SCAN single point with band energies, 3 runs (8 atoms, 5×5×5 k-mesh): from 6 s (bands at 11 k-points) to 11 s (bands at 60 k-points) on 4 vCPUs (AMD EPYC), summing to 23 s.", "B3LYP single point (8 atoms, 4×4×4 k-mesh): 39 s on 16 vCPUs (Intel Xeon).", "B3LYP single point with band energies (8 atoms, 4×4×4 k-mesh, bands at 4 k-points): 3.1 min on 16 vCPUs (Intel Xeon).", "Together these used 1.9 vCPU-hours."]}}